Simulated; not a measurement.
{"material": "amorphous SiO₂/largely crystalline HfO₂ with an oxide layer of 50% Ca and 50% La", "family": "dipole layers between amorphous silica and largely crystalline hafnia", "design": {"dopant": "Ca", "codopant": "La", "share": 50}, "added_cations_1e14_per_cm2": {"Ca": 3.63, "La": 3.63}, "method": "Learned potentials made this structure. NEP89 quenched the two films, and PET-MAD relaxed them, and then, with every mass set to 25 u, melted the middle of the stack at 5000 K, held it at 3200 K for 4.5 ps, cooled it to 1400 K in 9 ps and then to 100 K, and relaxed it. r²SCAN at 500 eV (PAW, Γ point, dipole correction) then relaxed it for up to 12 steps, towards 0.12 eV/Å. Atoms tagged 0 stayed where the potentials put them, and those tagged 2 moved as one body. The undoped stacks' and crystalline oxides' values were calculated beforehand in the DFT code, with the same PAW files. A threshold shift is the vacuum step of a blank, which is the same stack with a layer of HfO₂, less this stack's.", "check_against_measurements": "This method missed its check: for six elements, differences between mean shifts were 0.32 V off, where 0.25 was allowed and predicting no change gives 0.44. That supports a large change's direction, and not its size. The other quantities are unchecked. No measured shift was compared for Ca.", "limits": "There is no silicon channel, gate metal or fixed charge, and the layer was put at the interface by hand. The potentials have no explicit long-range electrostatics. PET-MAD's energies favour large dipoles more than r²SCAN's do, so it probably exaggerates differences between layers. The slab's free faces can set its gap. The melt's height is fixed by an assumed volume for each oxide, which the added thickness mostly repeats.", "note": "This is one small glass. Its step scatters from glass to glass by 0.6 to 1.2 V, depending on the layer, so only the mean of many is a prediction. A state's shares are as the DFT code divides it among the atoms, and another division would give other shares.", "zero_of_the_shifts": "The blank only adds HfO₂ to HfO₂, which should shift nothing, yet its vacuum step lies 0.26 ± 0.05 V from that of the stack with no layer, for an unknown cause. So the zero of these shifts is unsure by about that much, and those from the blank were mostly more negative than the measured ones.", "threshold_shift_of_all_cells_V": {"mean": -0.722, "standard_error": 0.076, "cells": 127, "mean_from_the_stack_with_no_layer": -0.454}, "r2SCAN": {"vacuum_step_hafnia_less_silica_eV": -1.336, "slab_gap_eV": 4.045, "highest_filled_state_shares": {"O": 0.94, "Si": 0.03, "Hf": 0.01, "Ca": 0.02, "La": 0.01}, "lowest_empty_state_shares": {"O": 0.4, "Si": 0.0, "Hf": 0.58, "Ca": 0.0, "La": 0.01}, "threshold_shift_V": 0.588, "largest_force_left_eV_per_angstrom": 0.087, "dopants": {"Ca": {"effective_coordination_number": 4.76, "oxygen_bond_angstrom": 2.363, "share_of_its_oxygens_on_Si": 0.73, "share_of_its_oxygens_on_Hf": 0.4}, "La": {"effective_coordination_number": 5.17, "oxygen_bond_angstrom": 2.414, "share_of_its_oxygens_on_Si": 0.58, "share_of_its_oxygens_on_Hf": 0.47}}, "Si_O_Si_bridges": 41, "oxygens_on_one_Si": 15, "O_O_bonds": 0}, "structure_from_the_learned_potentials": {"cell_angstrom": [10.5, 10.5, 29.0], "elements": "O Si Si O Si Si O O O O O O O O Si Si O Si O O Si O Si O O O O O O O O O Si Si Si Si O Si O O O O O O O O O Si Si Si O O Si O Si Si Si O O Si O Si O O O O O O O O Si O O O O Hf O Hf Hf O O Hf O O Hf O O O O O O O O O Hf O O O O Hf Hf O Hf Hf Hf O O Hf O Hf O O Hf Hf Hf O Hf O Hf Hf O Hf O O O O O O O O O O O O Hf O O Hf O O Hf Hf O O Ca O La La O O O Ca Ca O O O Ca O La O La O", "tags": "001111010100100111101010100001111000001110011111100001000101111000001001212112212111211222221112121212211222212222211212111111122121111222211212111111111111111111", "positions_angstrom": [[3.792, 8.636, 7.642], [7.759, 6.128, 5.909], [9.403, 1.163, 9.383], [4.908, 9.334, 12.215], [10.444, 8.755, 8.947], [0.181, 7.66, 11.78], [2.529, 9.743, 5.713], [4.078, 4.922, 9.813], [0.84, 8.974, 7.516], [9.581, 7.417, 8.748], [9.82, 1.981, 8.045], [0.315, 0.647, 6.025], [0.664, 8.499, 10.395], [5.934, 2.507, 5.619], [5.158, 8.145, 8.383], [4.794, 10.08, 13.675], [6.482, 2.624, 13.018], [3.211, 1.125, 9.037], [6.005, 0.201, 10.199], [5.305, 6.587, 8.001], [10.353, 9.894, 13.834], [7.894, 6.068, 7.52], [4.935, 2.67, 13.293], [7.062, 10.428, 5.573], [5.724, 2.859, 9.989], [6.581, 5.103, 5.461], [7.075, 1.338, 7.771], [5.059, 8.904, 5.336], [7.426, 7.683, 5.5], [5.003, 8.325, 9.952], [0.824, 6.15, 11.727], [7.982, 1.71, 9.969], [8.394, 4.329, 14.763], [0.003, 4.905, 6.048], [1.467, 10.311, 6.798], [2.9, 5.617, 5.842], [6.392, 8.9, 7.641], [5.436, 4.038, 5.926], [4.211, 3.488, 12.021], [4.329, 3.262, 14.655], [1.579, 2.298, 12.651], [0.161, 3.307, 5.895], [8.515, 2.015, 5.722], [8.993, 4.974, 9.791], [0.722, 8.61, 13.105], [0.168, 1.588, 10.359], [2.945, 2.579, 9.82], [0.196, 1.834, 12.001], [6.203, 1.451, 9.154], [7.073, 1.446, 6.152], [10.377, 5.223, 7.647], [4.625, 1.343, 8.35], [3.629, 8.592, 6.006], [7.816, 5.066, 13.418], [6.535, 8.962, 6.002], [9.963, 1.967, 6.425], [4.356, 5.309, 8.266], [10.053, 0.494, 12.629], [9.2, 5.596, 5.327], [4.233, 3.406, 10.425], [3.374, 10.467, 10.198], [4.781, 9.77, 10.67], [9.489, 10.074, 9.071], [1.372, 5.433, 5.374], [4.016, 4.548, 5.255], [2.956, 5.472, 7.468], [5.168, 4.098, 7.542], [2.117, 0.875, 7.872], [8.791, 2.799, 14.901], [3.246, 7.139, 5.434], [9.157, 5.873, 8.5], [6.137, 9.771, 14.489], [4.277, 7.512, 23.745], [1.256, 3.303, 15.542], [0.78, 10.326, 23.7], [6.045, 9.999, 19.555], [4.427, 1.077, 19.598], [0.779, 3.706, 22.21], [4.28, 8.958, 22.223], [9.712, 5.32, 15.133], [6.031, 5.121, 21.728], [6.17, 5.434, 19.388], [7.475, 3.659, 20.128], [4.887, 6.76, 14.224], [4.278, 3.705, 22.212], [1.99, 5.912, 14.736], [4.228, 9.038, 20.093], [6.031, 10.371, 21.738], [0.778, 5.071, 23.685], [7.776, 10.325, 23.699], [7.781, 5.072, 23.685], [2.529, 5.12, 21.729], [6.835, 1.024, 18.548], [5.66, 9.109, 17.844], [2.661, 0.114, 19.686], [7.776, 2.268, 23.741], [7.778, 7.632, 16.04], [7.776, 7.512, 23.744], [4.372, 1.114, 13.297], [6.028, 6.367, 23.315], [4.142, 7.774, 18.322], [4.277, 2.266, 23.743], [0.779, 8.959, 22.225], [0.873, 8.4, 18.203], [1.198, 5.063, 16.404], [2.529, 2.591, 21.928], [9.529, 7.845, 21.933], [7.779, 8.958, 22.224], [9.527, 10.371, 21.743], [5.846, 2.52, 19.437], [6.028, 7.844, 21.932], [2.528, 10.372, 21.741], [9.528, 6.366, 23.315], [9.527, 1.124, 23.324], [2.528, 6.367, 23.315], [2.076, 6.965, 18.995], [8.693, 6.133, 16.908], [0.779, 2.268, 23.74], [9.463, 4.004, 19.369], [6.028, 1.12, 23.322], [8.205, 5.762, 18.87], [9.7, 0.271, 19.596], [0.616, 0.19, 15.021], [3.4, 7.297, 16.517], [4.383, 6.348, 19.806], [3.454, 9.543, 14.412], [0.86, 4.121, 20.057], [9.528, 2.592, 21.93], [4.283, 10.324, 23.697], [5.813, 3.907, 18.081], [4.28, 5.071, 23.685], [4.312, 3.802, 20.13], [9.772, 9.771, 17.863], [0.705, 9.166, 20.067], [3.191, 7.531, 14.615], [9.529, 5.12, 21.728], [6.027, 2.592, 21.929], [7.777, 3.707, 22.211], [2.529, 7.846, 21.933], [1.055, 1.142, 19.48], [2.68, 5.124, 19.593], [2.528, 1.122, 23.323], [7.878, 9.408, 20.078], [0.779, 7.512, 23.744], [0.614, 4.324, 10.189], [2.562, 9.454, 18.008], [7.564, 9.816, 16.349], [7.673, 3.718, 11.474], [7.388, 4.818, 15.985], [8.931, 9.341, 14.384], [9.283, 2.095, 18.829], [2.4, 1.51, 14.577], [0.801, 4.479, 13.424], [9.071, 7.615, 11.98], [5.741, 6.515, 17.776], [0.098, 6.939, 17.056], [10.15, 2.043, 16.451], [2.755, 4.676, 17.623], [4.969, 5.049, 16.027], [10.036, 4.363, 17.525], [7.496, 7.581, 13.561], [9.883, 3.277, 11.996]]}, "structure_after_r2SCAN": {"cell_angstrom": [10.5, 10.5, 29.0], "elements": "O Si Si O Si Si O O O O O O O O Si Si O Si O O Si O Si O O O O O O O O O Si Si Si Si O Si O O O O O O O O O Si Si Si O O Si O Si Si Si O O Si O Si O O O O O O O O Si O O O O Hf O Hf Hf O O Hf O O Hf O O O O O O O O O Hf O O O O Hf Hf O Hf Hf Hf O O Hf O Hf O O Hf Hf Hf O Hf O Hf Hf O Hf O O O O O O O O O O O O Hf O O Hf O O Hf Hf O O Ca O La La O O O Ca Ca O O O Ca O La O La O", "tags": "001111010100100111101010100001111000001110011111100001000101111000001001212112212111211222221112121212211222212222211212111111122121111222211212111111111111111111", "positions_angstrom": [[3.792, 8.636, 7.642], [7.759, 6.128, 5.909], [9.419, 1.14, 9.374], [4.826, 9.399, 12.21], [10.455, 8.771, 8.942], [0.206, 7.807, 11.777], [2.529, 9.743, 5.713], [4.07, 4.942, 9.806], [0.84, 8.974, 7.516], [9.637, 7.396, 8.779], [9.82, 1.981, 8.045], [0.315, 0.647, 6.025], [0.72, 8.594, 10.379], [5.934, 2.507, 5.619], [5.158, 8.145, 8.383], [4.74, 10.242, 13.618], [6.437, 2.926, 13.184], [3.205, 1.141, 9.032], [5.993, 0.21, 10.207], [5.305, 6.587, 8.001], [10.358, 10.025, 13.845], [7.894, 6.068, 7.52], [4.874, 2.841, 13.31], [7.062, 10.428, 5.573], [5.728, 2.86, 10.012], [6.581, 5.103, 5.461], [7.075, 1.338, 7.771], [5.059, 8.904, 5.336], [7.426, 7.683, 5.5], [5.009, 8.336, 9.954], [0.794, 6.282, 11.743], [7.999, 1.688, 9.97], [8.328, 4.671, 14.563], [0.003, 4.905, 6.048], [1.467, 10.311, 6.798], [2.9, 5.617, 5.842], [6.392, 8.9, 7.641], [5.436, 4.038, 5.926], [4.192, 3.617, 12.006], [4.161, 3.37, 14.647], [1.601, 2.33, 12.666], [0.161, 3.307, 5.895], [8.515, 2.015, 5.722], [8.976, 4.998, 9.8], [0.79, 8.721, 13.144], [0.222, 1.466, 10.329], [2.962, 2.589, 9.826], [0.265, 1.866, 11.928], [6.201, 1.453, 9.154], [7.073, 1.446, 6.152], [10.377, 5.223, 7.647], [4.625, 1.343, 8.35], [3.629, 8.592, 6.006], [7.816, 5.374, 13.179], [6.535, 8.962, 6.002], [9.963, 1.967, 6.425], [4.356, 5.309, 8.266], [10.045, 0.596, 12.632], [9.2, 5.596, 5.327], [4.236, 3.433, 10.425], [3.35, 10.467, 10.174], [4.753, 9.787, 10.652], [9.448, 10.052, 9.026], [1.372, 5.433, 5.374], [4.016, 4.548, 5.255], [2.956, 5.472, 7.468], [5.168, 4.098, 7.542], [2.117, 0.875, 7.872], [8.914, 3.19, 14.57], [3.246, 7.139, 5.434], [9.157, 5.873, 8.5], [6.116, 9.977, 14.385], [4.119, 7.873, 23.623], [1.17, 3.546, 15.56], [0.621, 10.687, 23.578], [5.869, 10.332, 19.438], [4.261, 1.422, 19.457], [0.621, 4.067, 22.088], [4.121, 9.319, 22.101], [9.601, 5.677, 15.022], [5.873, 5.482, 21.607], [5.951, 5.744, 19.243], [7.304, 3.987, 20.009], [4.606, 7.012, 14.153], [4.12, 4.066, 22.091], [1.878, 6.062, 14.659], [4.052, 9.385, 19.972], [5.873, 10.732, 21.617], [0.62, 5.432, 23.564], [7.618, 10.686, 23.578], [7.623, 5.434, 23.564], [2.371, 5.481, 21.608], [6.668, 1.332, 18.409], [5.515, 9.39, 17.751], [2.505, 0.456, 19.558], [7.618, 2.629, 23.619], [7.588, 7.863, 15.934], [7.618, 7.873, 23.622], [4.398, 1.272, 13.192], [5.87, 6.729, 23.194], [3.95, 8.103, 18.171], [4.119, 2.627, 23.622], [0.621, 9.32, 22.104], [0.727, 8.735, 18.046], [1.065, 5.357, 16.342], [2.371, 2.952, 21.806], [9.371, 8.206, 21.812], [7.62, 9.32, 22.102], [9.369, 10.732, 21.622], [5.705, 2.846, 19.286], [5.87, 8.206, 21.811], [2.37, 10.733, 21.619], [9.37, 6.727, 23.194], [9.369, 1.485, 23.203], [2.37, 6.728, 23.194], [1.888, 7.308, 18.899], [8.535, 6.384, 16.777], [0.62, 2.629, 23.618], [9.291, 4.327, 19.256], [5.87, 1.481, 23.2], [8.002, 6.056, 18.723], [9.55, 0.59, 19.478], [0.611, 0.312, 15.034], [3.062, 7.65, 16.408], [4.209, 6.72, 19.693], [3.401, 9.809, 14.407], [0.692, 4.472, 19.938], [9.37, 2.954, 21.808], [4.124, 10.685, 23.575], [5.67, 4.196, 17.913], [4.122, 5.432, 23.564], [4.208, 4.194, 19.995], [9.614, 10.109, 17.734], [0.553, 9.505, 19.93], [2.907, 7.805, 14.476], [9.371, 5.481, 21.606], [5.869, 2.953, 21.807], [7.619, 4.068, 22.089], [2.371, 8.207, 21.811], [0.897, 1.478, 19.335], [2.514, 5.487, 19.491], [2.37, 1.483, 23.201], [7.713, 9.756, 19.962], [0.62, 7.873, 23.622], [0.658, 4.558, 10.208], [2.415, 9.809, 17.882], [7.447, 10.03, 16.297], [7.721, 3.68, 11.491], [7.262, 5.061, 15.757], [8.929, 9.481, 14.364], [9.105, 2.413, 18.748], [2.401, 1.642, 14.631], [0.695, 4.505, 13.45], [9.106, 7.89, 11.921], [5.483, 6.784, 17.609], [-0.087, 7.227, 16.991], [10.004, 2.357, 16.35], [2.64, 5.015, 17.543], [4.748, 5.316, 15.875], [9.855, 4.635, 17.403], [7.473, 7.854, 13.431], [9.99, 3.331, 11.813]]}, "run_times": ["melt and quench of 2 cells with the learned potential PET-MAD, 64 runs (162 atoms): 2,109 to 5,651 s each on 4 vCPUs (AMD EPYC, Intel Xeon).", "r²SCAN relaxation, 128 runs (162 atoms): 99 to 1,797 s each on 16 vCPUs (AMD EPYC, Intel Xeon).", "HSE06 single point, 4 runs (162 atoms): 420 to 709 s each on 16 vCPUs (AMD EPYC)."]}